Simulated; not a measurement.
{"material": "Pd(111) on SnO₂(101) (rutile structure)", "family": "metal films on oxides and halides", "design": {"metal": "Pd(111)", "substrate": "SnO2(101)"}, "interface": "Pd(111) on SnO₂(101) (rutile structure)", "metal_structure": "fcc", "model": "A clean film on a clean face, at 0 K. It is strained to a common cell with at least six of its atoms to a layer, and never to a smaller one or a multiple of that, even where the two lattices match, so it usually meets the face at many different sites. The work of adhesion is the work to part them, or twice the metal's surface energy if that is less. The contact angle follows from it by the Young–Dupré equation.", "method": "r²SCAN+rVV10 with PAW at 450 eV, in the DFT code. The learned potential PET-MAD searched for the face's reconstruction and the film's placing, and DFT relaxed the lowest that it found, with the ceramic's lower half held and the film's outer layers rigid. There is no dipole correction. Each material's crystal and surface energy, and an insulator's band edges, were calculated once beforehand, and aren't among this design's timed runs.", "check_against_measurements": {"summary": "The work of adhesion was compared with published wetting, mostly read at second hand (Harding 1970, Ogino 1973, Li 1992, Gladkikh 2015, and others). Nearly all is of liquid drops, whose works were divided by 0.78, the median ratio of the liquids' measured tensions to the calculated surface energies. On 46 pairs, changes were 0.73 J/m² off, against 0.84 for predicting none, but changes of substrate alone were no better than predicting none, and Fe, Co and Ni on silica came out about 1 J/m² too low. So the least change is supported only for a change of metal. A single contact angle, fitted to all pairs, does better, at 0.60. Pairs that reacted in the laboratory were left out, though some are allowed here, such as Ti on MgO. The angle was not scored, and the height and the barrier are unchecked. Three pairs that were found later, on Y₂O₃ and BaTiO₃, were missed by 0.4 to 0.6 J/m², and leave those figures nearly as they are. Only 16 of the listed crystals were compared, so the rest are unchecked, as are films of Sb, Bi and compounds.", "properties": {"work of adhesion": {"bar": "missed, with an error in a change of 0.73 J/m² where at most 0.45 was allowed, and 73% of signs right where 80% were needed", "least_change_taken_as_resolved": "0.8 J/m²"}}, "failed": {"a work of adhesion's change between two substrates": "an error in a change of 0.68 J/m², against a bar of 0.45 and 0.60 for predicting no change"}}, "warnings": ["A barrier below about 1 eV may be no barrier at all, since r²SCAN's Fermi level stops near its own conduction edge, which lies up to 0.8 eV below HSE06's."], "work_of_adhesion_J_per_m2": 1.72, "work_to_part_J_per_m2": 1.72, "work_to_part_before_sides_relax_J_per_m2": 2.24, "work_to_part_by_PET_MAD_J_per_m2": 1.26, "given_back_as_sides_relax_J_per_m2": {"film": 0.1, "ceramic": 0.42}, "contact_angle_degrees": 95, "metal_surface_energy_J_per_m2": 1.89, "ceramic_surface_energy_mean_of_both_faces_J_per_m2": 1.94, "first_layer_above_highest_ceramic_atom_angstrom": 1.85, "first_layer_to_nearest_ceramic_atom": {"Pd–O": {"least_angstrom": 2.08, "mean_angstrom": 2.44, "film_atoms": 17, "film_atoms_near_the_least": 8, "near_means_within_angstrom": 0.35}, "Pd–Sn": {"least_angstrom": 2.66, "mean_angstrom": 2.99, "film_atoms": 17, "film_atoms_near_the_least": 11, "near_means_within_angstrom": 0.35}}, "in_the_top_angstrom_of_a_cell_of_the_bare_face": "2 O and 2 Sn", "area_angstrom2": 108.6, "film_principal_strains": [0.033, -0.0567], "angle_as_laid_between_film_shortest_in_plane_bond_and_face_shortest_repeat_degrees": 15.0, "k_mesh": [3, 2, 1], "electron_barrier_with_HSE06_edges_eV": 0.32, "ceramic_HSE06_gap_on_its_mesh_eV": 2.92, "barrier_range_over_the_middle_atoms_eV": 0.33, "barrier_definition": "The bulk's HSE06 conduction edge, lined up on the electrostatic potential at the slab's middle atoms, less the slab's r²SCAN+rVV10 Fermi level. The range is the span of those atoms' line-ups. That span is between single sites of a thin, relaxed slab, and isn't the mean's error. In 173 test designs the innermost atoms alone moved the mean by at most about 0.25 eV.", "bulk_HSE06_and_r2SCAN_edges_seconds_on_16_CPUs": 33, "structure_relaxed_by_PET_MAD": {"cell_angstrom": [[0.0, -9.492, 0.0], [11.445, -4.746, 0.0], [0.0, 0.0, 29.281]], "elements": ["O", "O", "O", "O", "O", "O", "O", "O", "Sn", "Sn", "Sn", "Sn", "Sn", "Sn", "Sn", "Sn", "O", "O", "O", "O", "O", "O", "O", "O", "O", "O", "O", "O", "O", "O", "O", "O", "Sn", "Sn", "Sn", "Sn", "Sn", "Sn", "Sn", "Sn", "O", "O", "O", "O", "O", "O", "O", "O", "O", "O", "O", "O", "O", "O", "O", "O", "Sn", "Sn", "Sn", "Sn", "Sn", "Sn", "Sn", "Sn", "O", "O", "O", "O", "O", "O", "O", "O", "O", "O", "O", "O", "O", "O", "O", "O", "Sn", "Sn", "Sn", "Sn", "Sn", "Sn", "Sn", "Sn", "O", "O", "O", "O", "O", "O", "O", "O", "Pd", "Pd", "Pd", "Pd", "Pd", "Pd", "Pd", "Pd", "Pd", "Pd", "Pd", "Pd", "Pd", "Pd", "Pd", "Pd", "Pd", "Pd", "Pd", "Pd", "Pd", "Pd", "Pd", "Pd", "Pd", "Pd", "Pd", "Pd", "Pd", "Pd", "Pd", "Pd", "Pd", "Pd", "Pd", "Pd", "Pd", "Pd", "Pd", "Pd", "Pd", "Pd", "Pd", "Pd", "Pd", "Pd", "Pd", "Pd", "Pd", "Pd", "Pd", "Pd", "Pd", "Pd", "Pd", "Pd", "Pd", "Pd", "Pd", "Pd", "Pd", "Pd", "Pd", "Pd", "Pd", "Pd", "Pd", "Pd"], "positions_angstrom": [[0.983, -6.24, 5.5], [0.983, -1.494, 5.5], [6.706, -6.24, 5.5], [6.706, -10.986, 5.5], [3.845, -5.627, 5.5], [3.845, -10.373, 5.5], [9.567, -5.627, 5.5], [9.567, -10.373, 5.5], [5.083, -6.936, 6.372], [5.083, -2.191, 6.372], [10.806, -6.936, 6.372], [10.806, -11.682, 6.372], [2.222, -9.676, 6.372], [2.222, -4.93, 6.372], [7.944, -9.676, 6.372], [7.944, -4.93, 6.372], [3.373, -8.028, 7.063], [3.373, -3.282, 7.063], [9.096, -8.028, 7.063], [9.096, -12.774, 7.063], [0.512, -8.584, 7.063], [0.512, -3.838, 7.063], [6.234, -8.584, 7.063], [6.234, -3.838, 7.063], [4.89, -6.2, 8.25], [4.89, -10.946, 8.25], [10.613, -6.2, 8.25], [10.613, -10.946, 8.25], [2.029, -5.666, 8.251], [2.029, -0.92, 8.251], [7.751, -5.666, 8.251], [7.751, -10.412, 8.251], [3.218, -7.165, 8.975], [3.218, -2.419, 8.975], [8.941, -7.165, 8.975], [8.941, -11.911, 8.975], [0.357, -9.447, 8.975], [0.357, -4.701, 8.975], [6.079, -9.447, 8.975], [6.079, -4.701, 8.975], [4.428, -8.57, 9.797], [4.428, -3.824, 9.797], [10.15, -8.57, 9.797], [10.15, -13.316, 9.797], [1.566, -8.041, 9.797], [1.566, -3.295, 9.797], [7.289, -8.041, 9.797], [7.289, -3.295, 9.797], [0.264, -5.617, 10.864], [0.265, -0.874, 10.862], [5.988, -5.622, 10.85], [5.983, -10.36, 10.863], [3.124, -6.252, 10.863], [3.126, -1.493, 10.861], [8.855, -6.252, 10.855], [8.839, -10.981, 10.858], [1.425, -7.118, 11.648], [1.438, -2.365, 11.644], [7.161, -7.124, 11.625], [7.149, -11.864, 11.639], [4.289, -9.485, 11.649], [4.296, -4.747, 11.623], [10.016, -9.487, 11.638], [10.016, -4.757, 11.648], [5.475, -7.985, 12.444], [5.448, -3.233, 12.442], [11.205, -7.998, 12.465], [11.166, -12.728, 12.442], [2.596, -8.612, 12.47], [2.601, -3.888, 12.424], [8.335, -8.614, 12.464], [8.32, -3.88, 12.436], [1.361, -6.308, 13.574], [1.368, -1.501, 13.547], [7.081, -6.234, 13.492], [7.039, -11.006, 13.545], [4.235, -5.582, 13.526], [4.203, -10.31, 13.559], [9.934, -5.631, 13.554], [9.919, -10.363, 13.525], [5.387, -7.085, 14.293], [5.306, -2.364, 14.309], [11.114, -7.134, 14.333], [11.015, -11.876, 14.31], [2.47, -9.445, 14.346], [2.511, -4.763, 14.281], [8.212, -9.522, 14.312], [8.184, -4.75, 14.307], [3.669, -7.864, 15.037], [3.528, -3.102, 14.997], [9.413, -8.004, 15.098], [9.2, -12.639, 15.019], [0.65, -8.691, 15.045], [0.768, -4.064, 15.007], [6.546, -8.613, 15.056], [6.399, -3.963, 15.071], [11.804, -16.258, 16.915], [11.299, -13.766, 16.987], [10.613, -11.172, 16.902], [9.775, -18.167, 17.056], [8.997, -15.647, 16.661], [14.628, -16.932, 16.989], [13.909, -14.466, 16.994], [13.2, -11.846, 17.04], [12.474, -18.758, 17.004], [17.455, -17.477, 17.072], [16.599, -15.036, 16.773], [15.775, -12.517, 17.026], [15.116, -19.466, 16.896], [8.712, -13.097, 17.031], [19.347, -15.391, 16.839], [18.481, -22.455, 17.038], [17.712, -20.046, 16.629], [11.298, -17.737, 19.295], [10.593, -15.237, 19.176], [10.042, -12.707, 19.303], [9.317, -10.193, 19.239], [8.569, -17.168, 19.255], [14.02, -18.354, 19.265], [13.344, -15.862, 19.251], [12.696, -13.332, 19.311], [12.017, -10.769, 19.259], [16.701, -18.915, 19.239], [16.088, -16.4, 19.222], [15.374, -13.915, 19.289], [14.696, -20.863, 19.292], [19.366, -19.421, 19.091], [18.799, -16.908, 19.301], [18.048, -14.438, 19.247], [17.346, -21.399, 19.221], [10.793, -19.244, 21.534], [10.12, -16.732, 21.534], [9.446, -14.219, 21.534], [8.773, -11.707, 21.534], [8.1, -9.194, 21.534], [13.486, -19.803, 21.534], [12.813, -17.29, 21.534], [12.139, -14.778, 21.534], [11.466, -12.265, 21.534], [16.179, -20.361, 21.534], [15.506, -17.849, 21.534], [14.832, -15.336, 21.534], [14.159, -12.824, 21.534], [18.872, -20.92, 21.534], [18.198, -18.407, 21.534], [17.525, -15.894, 21.534], [16.852, -13.382, 21.534], [11.69, -16.267, 23.781], [11.017, -13.754, 23.781], [10.344, -11.242, 23.781], [9.671, -18.221, 23.781], [8.998, -15.708, 23.781], [14.383, -16.825, 23.781], [13.71, -14.312, 23.781], [13.037, -11.8, 23.781], [12.364, -18.779, 23.781], [17.076, -17.383, 23.781], [16.403, -14.871, 23.781], [15.73, -12.358, 23.781], [15.057, -19.338, 23.781], [8.324, -13.196, 23.781], [19.096, -15.429, 23.781], [18.423, -22.408, 23.781], [17.75, -19.896, 23.781]]}, "structure_relaxed_by_DFT": {"cell_angstrom": [[0.0, -9.492, 0.0], [11.445, -4.746, 0.0], [0.0, 0.0, 29.281]], "elements": ["O", "O", "O", "O", "O", "O", "O", "O", "Sn", "Sn", "Sn", "Sn", "Sn", "Sn", "Sn", "Sn", "O", "O", "O", "O", "O", "O", "O", "O", "O", "O", "O", "O", "O", "O", "O", "O", "Sn", "Sn", "Sn", "Sn", "Sn", "Sn", "Sn", "Sn", "O", "O", "O", "O", "O", "O", "O", "O", "O", "O", "O", "O", "O", "O", "O", "O", "Sn", "Sn", "Sn", "Sn", "Sn", "Sn", "Sn", "Sn", "O", "O", "O", "O", "O", "O", "O", "O", "O", "O", "O", "O", "O", "O", "O", "O", "Sn", "Sn", "Sn", "Sn", "Sn", "Sn", "Sn", "Sn", "O", "O", "O", "O", "O", "O", "O", "O", "Pd", "Pd", "Pd", "Pd", "Pd", "Pd", "Pd", "Pd", "Pd", "Pd", "Pd", "Pd", "Pd", "Pd", "Pd", "Pd", "Pd", "Pd", "Pd", "Pd", "Pd", "Pd", "Pd", "Pd", "Pd", "Pd", "Pd", "Pd", "Pd", "Pd", "Pd", "Pd", "Pd", "Pd", "Pd", "Pd", "Pd", "Pd", "Pd", "Pd", "Pd", "Pd", "Pd", "Pd", "Pd", "Pd", "Pd", "Pd", "Pd", "Pd", "Pd", "Pd", "Pd", "Pd", "Pd", "Pd", "Pd", "Pd", "Pd", "Pd", "Pd", "Pd", "Pd", "Pd", "Pd", "Pd", "Pd", "Pd"], "positions_angstrom": [[0.983, -6.24, 5.5], [0.983, -1.494, 5.5], [6.706, -6.24, 5.5], [6.706, -10.986, 5.5], [3.845, -5.627, 5.5], [3.845, -10.373, 5.5], [9.567, -5.627, 5.5], [9.567, -10.373, 5.5], [5.083, -6.936, 6.372], [5.083, -2.191, 6.372], [10.806, -6.936, 6.372], [10.806, -11.682, 6.372], [2.222, -9.676, 6.372], [2.222, -4.93, 6.372], [7.944, -9.676, 6.372], [7.944, -4.93, 6.372], [3.373, -8.028, 7.063], [3.373, -3.282, 7.063], [9.096, -8.028, 7.063], [9.096, -12.774, 7.063], [0.512, -8.584, 7.063], [0.512, -3.838, 7.063], [6.234, -8.584, 7.063], [6.234, -3.838, 7.063], [4.89, -6.2, 8.25], [4.89, -10.946, 8.25], [10.613, -6.2, 8.25], [10.613, -10.946, 8.25], [2.029, -5.666, 8.251], [2.029, -0.92, 8.251], [7.751, -5.666, 8.251], [7.751, -10.412, 8.251], [3.218, -7.165, 8.975], [3.218, -2.419, 8.975], [8.941, -7.165, 8.975], [8.941, -11.911, 8.975], [0.357, -9.447, 8.975], [0.357, -4.701, 8.975], [6.079, -9.447, 8.975], [6.079, -4.701, 8.975], [4.428, -8.57, 9.797], [4.428, -3.824, 9.797], [10.15, -8.57, 9.797], [10.15, -13.316, 9.797], [1.566, -8.041, 9.797], [1.566, -3.295, 9.797], [7.289, -8.041, 9.797], [7.289, -3.295, 9.797], [0.266, -5.626, 10.844], [0.268, -0.884, 10.841], [5.994, -5.629, 10.835], [5.989, -10.372, 10.842], [3.131, -6.239, 10.842], [3.132, -1.485, 10.84], [8.856, -6.242, 10.836], [8.847, -10.976, 10.842], [1.44, -7.111, 11.648], [1.451, -2.361, 11.648], [7.173, -7.12, 11.633], [7.163, -11.863, 11.648], [4.305, -9.49, 11.65], [4.313, -4.747, 11.633], [10.027, -9.488, 11.646], [10.028, -4.759, 11.65], [5.482, -7.985, 12.428], [5.457, -3.23, 12.436], [11.212, -7.996, 12.447], [11.175, -12.727, 12.421], [2.603, -8.612, 12.439], [2.607, -3.89, 12.406], [8.34, -8.613, 12.45], [8.325, -3.886, 12.43], [1.363, -6.283, 13.543], [1.374, -1.488, 13.526], [7.085, -6.232, 13.487], [7.051, -10.991, 13.519], [4.242, -5.596, 13.513], [4.209, -10.321, 13.531], [9.948, -5.639, 13.524], [9.924, -10.365, 13.512], [5.391, -7.092, 14.298], [5.328, -2.349, 14.317], [11.127, -7.129, 14.328], [11.032, -11.868, 14.298], [2.487, -9.444, 14.33], [2.521, -4.762, 14.276], [8.213, -9.515, 14.319], [8.213, -4.764, 14.315], [3.65, -7.856, 15.0], [3.551, -3.125, 14.962], [9.403, -7.981, 15.062], [9.247, -12.648, 14.998], [0.716, -8.639, 15.029], [0.777, -4.043, 14.983], [6.514, -8.638, 15.044], [6.424, -3.963, 15.044], [11.852, -16.244, 16.891], [11.282, -13.762, 16.981], [10.637, -11.19, 16.899], [9.849, -18.176, 17.012], [9.086, -15.642, 16.639], [14.617, -16.921, 16.956], [13.936, -14.447, 16.975], [13.252, -11.864, 16.963], [12.533, -18.77, 16.988], [17.402, -17.471, 17.022], [16.636, -15.01, 16.72], [15.862, -12.492, 17.001], [15.176, -19.452, 16.868], [8.669, -13.119, 17.018], [19.373, -15.399, 16.823], [18.597, -22.433, 17.027], [17.806, -20.025, 16.656], [11.311, -17.763, 19.252], [10.606, -15.261, 19.154], [10.032, -12.73, 19.267], [9.328, -10.215, 19.202], [8.585, -17.192, 19.216], [14.027, -18.355, 19.23], [13.349, -15.862, 19.21], [12.701, -13.33, 19.256], [12.034, -10.791, 19.217], [16.711, -18.914, 19.206], [16.085, -16.401, 19.169], [15.384, -13.91, 19.248], [14.692, -20.858, 19.243], [19.381, -19.445, 19.09], [18.785, -16.925, 19.248], [18.05, -14.446, 19.211], [17.345, -21.403, 19.19], [10.767, -19.254, 21.479], [10.094, -16.741, 21.479], [9.421, -14.228, 21.479], [8.747, -11.716, 21.479], [8.074, -9.203, 21.479], [13.46, -19.812, 21.479], [12.787, -17.299, 21.479], [12.114, -14.787, 21.479], [11.44, -12.274, 21.479], [16.153, -20.37, 21.479], [15.48, -17.858, 21.479], [14.807, -15.345, 21.479], [14.133, -12.833, 21.479], [18.846, -20.929, 21.479], [18.173, -18.416, 21.479], [17.5, -15.904, 21.479], [16.826, -13.391, 21.479], [11.665, -16.276, 23.726], [10.992, -13.763, 23.726], [10.318, -11.251, 23.726], [9.645, -18.23, 23.726], [8.972, -15.717, 23.726], [14.358, -16.834, 23.726], [13.684, -14.322, 23.726], [13.011, -11.809, 23.726], [12.338, -18.788, 23.726], [17.051, -17.392, 23.726], [16.378, -14.88, 23.726], [15.704, -12.367, 23.726], [15.031, -19.347, 23.726], [8.298, -13.205, 23.726], [19.07, -15.438, 23.726], [18.397, -22.418, 23.726], [17.724, -19.905, 23.726]]}, "run_times": ["search of a film's placings with PET-MAD (164 atoms): 138 s on 16 vCPUs (AMD EPYC).", "r²SCAN+rVV10 relaxation of a slab, 5 runs (68 to 164 atoms): 56 to 439 s each on 16 vCPUs (AMD EPYC).", "r²SCAN+rVV10 levels of a slab (164 atoms): 150 s on 16 vCPUs (AMD EPYC)."]}